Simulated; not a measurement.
{"title": "Au dissolved in NiSi₂", "series": ["Au in silicides, between the sites", "Au in silicides, on a metal's site", "Au in silicides, on a non-metal's site", "Guests in NiSi₂, between the sites", "Guests in NiSi₂, on the Ni site", "Guests in NiSi₂, on the Si site"], "method": "Plane-wave PAW DFT in our DFT code, in a neutral periodic cell of the ideal crystal, of fixed size, at 0 K, with no zero-point energy or spin–orbit coupling. The learned potential PET-MAD-S 1.6 proposed starting structures, and gives none of the values. r²SCAN relaxed them with quicker settings: a 2×2×2 k-mesh, a smearing of 0.2 eV, coarser grids, larger cores for a host's late metals, and plane waves that fade out around 390 eV. r²SCAN's energies are single points at those structures, on a 5×5×5 mesh (interpolated from a coarser one) with that cutoff at 510 eV and a search for lower electronic and magnetic states, and are extrapolated from a smearing of 0.1 eV to none. PBEsol, RPBE and optB86b-vdW gave single points on the coarse mesh, with spin only where r²SCAN has moments and with those structures stretched to each one's own lattice, and take r²SCAN's correction for the mesh.", "definitions": "A solution energy is that of putting one guest atom in the crystal, and is positive where that costs energy. The guest comes from face-centred cubic Au. A removed host atom goes to a reservoir at either of two limits. Each is where the host meets that pure element (face-centred cubic Ni; diamond-cubic Si) or, if that comes first, where the other element's vacancies cost nothing. Each method has its own limits, which are named as in r²SCAN. These are outer bounds, which ignore antisites, the host's other compounds and any that the guest would form. A relaxation volume is by how much the defect would swell a free crystal, from the cell's pressure. The strain energy is roughly what that swelling would take off the solution energy, and hasn't been taken off. A route's highest saddle includes the making of any vacancy, and so is its activation energy in equilibrium, along its easiest direction. Routes and sites that aren't listed aren't compared, and may be lower.", "known_errors": "These solution energies haven't been checked against measurements. Interstitials' barriers in compounds haven't been checked against measurements. In compounds, activation energies were on average 51% off the measured ones, and 9 of 10 were too high. That misses our mark for the values. In tests, a final mesh 1.6 times as dense moved 9 solution energies by 0.03 eV on average (0.9% of their size, and 0.06 eV at most). Cells of twice the size moved 15 solution energies by 0.05 eV on average (1.4% of their size, and 0.19 eV at most). VASP in our DFT code's place moved 9 solution energies by 0.01 eV on average (0.3% of their size, and 0.03 eV at most).", "host": {"name": "NiSi₂", "structure": "fluorite", "space_group": "Fm-3m (225)", "r²SCAN lattice constants, Å": [5.386, 5.386, 5.386], "r²SCAN bulk modulus, GPa": 161, "supercell": "192 sites, at least 15.23 Å from their images", "formation energy, eV per atom": {"r²SCAN": -0.35, "PBEsol": -0.45, "RPBE": -0.31, "optB86b-vdW": -0.33}, "r²SCAN mean Bader charges, e": {"Ni": -0.97, "Si": 0.49}, "r²SCAN chemical potentials, in eV from the pure elements'": {"Ni-rich (where Si vacancies cost nothing)": {"Ni": -0.71, "Si": -0.17}, "Si-rich": {"Ni": -1.05, "Si": 0.0}}}, "sites": {"on the Ni site": {"solution energy, eV": {"against pure Ni": {"r²SCAN": 2.91, "PBEsol": 2.58, "RPBE": 2.39, "optB86b-vdW": 2.49}, "Ni-rich (where Si vacancies cost nothing)": {"r²SCAN": 2.2, "PBEsol": 2.58, "RPBE": 2.39, "optB86b-vdW": 2.49}, "Si-rich": {"r²SCAN": 1.86, "PBEsol": 1.22, "RPBE": 1.45, "optB86b-vdW": 1.51}}, "agreement": "r²SCAN, PBEsol, RPBE and optB86b-vdW put its value against pure Ni from 2.39 to 2.91 eV, a spread of 18% of r²SCAN's value.", "in r²SCAN": {"guest's nearest atoms' distances, Å": {"Si": [2.5, 2.5, 2.5, 2.5, 2.5, 2.5, 2.5, 2.5]}, "guest's Bader charge, e": -1.74, "guest's Bader volume, Å³": 22.3, "guest's moment, μB": 0.0, "relaxation volume, Å³": 15.7, "those distances in the perfect crystal, Å": {"Si": [2.33, 2.33, 2.33, 2.33, 2.33, 2.33, 2.33, 2.33]}, "guest's distance from the site, Å": 0.0, "largest move of a host atom, Å": 0.17, "strain energy of the fixed cell, eV": 0.05, "atoms around the guest (x y z from it, Å)": "Si -1.44 -1.44 -1.44; Si 1.44 1.44 1.44; Si -1.44 -1.44 1.44; Si 1.45 -1.44 -1.44; Si -1.44 1.45 -1.44; Si 1.45 -1.44 1.44; Si 1.44 1.44 -1.44; Si -1.44 1.45 1.44"}}, "on the Si site": {"solution energy, eV": {"against pure Si": {"r²SCAN": -0.05, "PBEsol": 0.11, "RPBE": 0.2, "optB86b-vdW": 0.1}, "Ni-rich (where Si vacancies cost nothing)": {"r²SCAN": -0.22, "PBEsol": -0.56, "RPBE": -0.27, "optB86b-vdW": -0.39}, "Si-rich": {"r²SCAN": -0.05, "PBEsol": 0.11, "RPBE": 0.2, "optB86b-vdW": 0.1}}, "agreement": "r²SCAN, PBEsol, RPBE and optB86b-vdW put its value against pure Si from -0.05 to 0.20 eV, a spread of 500% of r²SCAN's value, and differ on its sign.", "in r²SCAN": {"guest's nearest atoms' distances, Å": {"Ni": [2.55, 2.55, 2.55, 2.55], "Si": [2.64, 2.64, 2.64, 2.64, 2.65, 2.65]}, "guest's Bader charge, e": -0.68, "guest's Bader volume, Å³": 19.2, "guest's moment, μB": 0.0, "relaxation volume, Å³": 2.1, "those distances in the perfect crystal, Å": {"Ni": [2.33, 2.33, 2.33, 2.33], "Si": [2.69, 2.69, 2.69, 2.69, 2.69, 2.69]}, "guest's distance from the site, Å": 0.0, "largest move of a host atom, Å": 0.22, "strain energy of the fixed cell, eV": 0.0, "atoms around the guest (x y z from it, Å)": "Ni 1.47 -1.47 1.47; Ni 1.46 1.48 -1.47; Ni -1.48 -1.47 -1.47; Ni -1.47 1.47 1.47; Si 2.64 0.00 0.00; Si 0.00 -2.64 0.00; Si 0.00 0.00 -2.64; Si 0.00 0.00 2.64; Si -2.65 0.00 0.00; Si 0.00 2.65 0.00"}}, "added, as an interstitial": {"solution energy, eV": {"r²SCAN": 3.81, "PBEsol": 3.21, "RPBE": 3.14, "optB86b-vdW": 3.27}, "agreement": "r²SCAN, PBEsol, RPBE and optB86b-vdW put it from 3.14 to 3.81 eV, a spread of 18% of r²SCAN's value.", "in r²SCAN": {"form": "The guest is on a site of Si, 0.13 Å from its centre. An atom of Si (2.5 Å from the guest) stands on a site of Ni. An atom of Ni (2.7 Å from the guest) lies off the sites, 2.24 Å from an atom of Si.", "guest's nearest atoms' distances, Å": {"Si": [2.49, 2.64, 2.68, 2.68, 2.69, 2.69, 2.85], "Ni": [2.52, 2.59, 2.59, 2.65]}, "guest's Bader charge, e": -0.72, "guest's Bader volume, Å³": 18.9, "guest's moment, μB": 0.0, "relaxation volume, Å³": 20.1, "atoms around the guest (x y z from it, Å)": "Si -1.46 -1.42 -1.42; Ni -1.33 1.52 1.51; Ni 1.59 -1.41 1.49; Ni 1.59 1.49 -1.41; Si -2.63 0.13 0.13; Ni 1.79 -1.38 -1.39; Si 0.13 -2.68 0.07; Si 0.13 0.07 -2.68; Si 0.12 0.04 2.68; Si 0.12 2.68 0.04; Si 2.85 0.08 0.08", "strain energy of the fixed cell, eV": 0.08}}}, "compared": {"Ni-rich (where Si vacancies cost nothing)": {"lowest of these sites": {"r²SCAN": "Si site", "PBEsol": "Si site", "RPBE": "Si site", "optB86b-vdW": "Si site"}, "each route's highest saddle over the guest on its lowest site, eV": {"as an interstitial": {"r²SCAN": 5.96, "PBEsol": 5.55, "RPBE": 5.03, "optB86b-vdW": 5.3}, "by Si vacancies": {"r²SCAN": 1.61, "PBEsol": 1.61, "RPBE": 1.46, "optB86b-vdW": 1.52}}, "lowest of these routes": {"r²SCAN": "by Si vacancies", "PBEsol": "by Si vacancies", "RPBE": "by Si vacancies", "optB86b-vdW": "by Si vacancies"}}, "Si-rich": {"lowest of these sites": {"r²SCAN": "Si site", "PBEsol": "Si site", "RPBE": "Si site", "optB86b-vdW": "Si site"}, "each route's highest saddle over the guest on its lowest site, eV": {"as an interstitial": {"r²SCAN": 5.79, "PBEsol": 4.87, "RPBE": 4.56, "optB86b-vdW": 4.81}, "by Si vacancies": {"r²SCAN": 1.78, "PBEsol": 2.29, "RPBE": 1.93, "optB86b-vdW": 2.01}}, "lowest of these routes": {"r²SCAN": "by Si vacancies", "PBEsol": "by Si vacancies", "RPBE": "by Si vacancies", "optB86b-vdW": "by Si vacancies"}}}, "run_times": ["r²SCAN relaxation of the perfect supercell, in our DFT code (192 atoms): 103 s on 16 vCPUs (AMD EPYC).", "r²SCAN single points at the full cutoff, on the fine mesh with a search for lower electronic states, and on the coarse mesh, in our DFT code, 6 runs (192 to 193 atoms): 66 to 134 s each on one H100.", "single points in PBEsol, RPBE, optB86b-vdW, in our DFT code, 4 runs (192 to 193 atoms): 13 to 78 s each on one H100.", "relaxations of a reference crystal or molecule in each functional, in our DFT code, 8 runs (1 to 8 atoms): 6 to 22 s each on 8 vCPUs (AMD EPYC, Intel Xeon).", "a search for single sites' forms with the learned potential PET-MAD-S 1.6, which only proposes structures, 2 runs (192 atoms): 122 to 151 s each on 8 vCPUs (Intel Xeon).", "r²SCAN relaxations of one site, in our DFT code, 2 runs (192 atoms): 111 to 146 s each on 8 vCPUs (AMD EPYC 9755).", "a search for forms and paths with the learned potential PET-MAD-S 1.6, which only proposes structures, 2 runs (193 atoms): 3,356 to 8,371 s each on 16 vCPUs (AMD EPYC, Intel Xeon).", "a stretch of the search for the lowest path, which is many r²SCAN relaxations and elastic bands, in our DFT code (193 atoms): 823 s on one H100."]}